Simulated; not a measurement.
{"series": "Core levels after adsorption of Sn(NMe2)4 on bare oxides", "what_changes": "the oxide", "about": "These values are gathered from the members' own records, and the series may have further members that aren't given here. A pair of members is compared in the methods that have both. The methods disagree on it if two put it in opposite orders, each by more than any stated margin, and it's otherwise too close to tell if one is within that margin. Signs are counted likewise. A percentage is null where the mean size is within the margin. Agreement between methods doesn't show that they're right.", "quantities": [{"quantity": "Sn 3d5/2 binding energy from the clean face's vacuum level, in eV", "methods_and_checks": ["Plane-wave PAW DFT in VASP 6.6.1, as the difference of total energies with and without a core hole, corrected on a surface for the hole's periodic images. Each functional takes the same structure, which r²SCAN+rVV10 in our DFT code relaxed, mostly from a learned potential's proposal. Each element's binding energies are tied to one measured line, so the functionals' agreement on their size shows little, and it's their changes between members that test them. The runs have a frozen core, and on our test molecules r²SCAN's 2p shifts of Al, Si, P and S were on average 6 to 7% larger than all-electron PySCF's, by up to 0.6 eV, and some metals' were off by as large a share or more. A small shift whose initial- and final-state parts nearly cancel can be off by a larger one. A member with unlike atoms of an element gives the sort that its note names. Unless the quantity names an element, that atom can be of another element from one member to the next, as the one that binds comes first. Outside metals each face has its own zero, its vacuum level, so a change of binding energy between faces includes that of their potentials, and spectra wouldn't show it as it stands. Members can differ in their site and coverage, and their own records have the known errors."], "members": [{"member": "bare MgO(100)", "note": "3d5/2 of Sn in Sn(NMe2)4, bonded to 4 N, and to O of the surface; its sort is unchecked against measurements", "r²SCAN": 490.97, "HSE06": 491.08, "PBEsol": 490.76}, {"member": "bare monoclinic ZrO₂(-111)", "note": "3d5/2 of Sn in Sn(NMe2)4, bonded to 4 N, and to 2 O of the surface; its sort is unchecked against measurements", "r²SCAN": 490.92, "HSE06": 491.02, "PBEsol": 490.73}, {"member": "bare monoclinic HfO₂(-111)", "note": "3d5/2 of Sn in Sn(NMe2)4, bonded to 4 N, and to 2 O of the surface; its sort is unchecked against measurements", "r²SCAN": 491.09, "HSE06": 491.2, "PBEsol": 490.89}], "agreement": {"margin": 0.1, "all methods": {"on_each_member's_sign": {"agree": 3, "disagree": 0}, "on_each_pair's_order": {"agree": 2, "disagree": 0, "too_close_to_tell": 1}}, "HSE06 against r²SCAN": {"on_each_member's_sign": {"agree": 3, "disagree": 0}, "on_each_pair's_order": {"agree": 2, "disagree": 0, "too_close_to_tell": 1}, "mean_difference": 0.107, "mean_absolute_difference_as_percent_of_the_mean_size": 0.0, "mean_absolute_difference_in_changes_between_members_as_percent_of_their_mean_size": 5.9}, "PBEsol against r²SCAN": {"on_each_member's_sign": {"agree": 3, "disagree": 0}, "on_each_pair's_order": {"agree": 2, "disagree": 0, "too_close_to_tell": 1}, "mean_difference": -0.2, "mean_absolute_difference_as_percent_of_the_mean_size": 0.0, "mean_absolute_difference_in_changes_between_members_as_percent_of_their_mean_size": 11.8}}}, {"quantity": "shift from free Sn(NMe2)4's Sn bonded to 4 N, in eV", "methods_and_checks": ["Plane-wave PAW DFT in VASP 6.6.1, as the difference of total energies with and without a core hole, corrected on a surface for the hole's periodic images. Each functional takes the same structure, which r²SCAN+rVV10 in our DFT code relaxed, mostly from a learned potential's proposal. Each element's binding energies are tied to one measured line, so the functionals' agreement on their size shows little, and it's their changes between members that test them. The runs have a frozen core, and on our test molecules r²SCAN's 2p shifts of Al, Si, P and S were on average 6 to 7% larger than all-electron PySCF's, by up to 0.6 eV, and some metals' were off by as large a share or more. A small shift whose initial- and final-state parts nearly cancel can be off by a larger one. A member with unlike atoms of an element gives the sort that its note names. Unless the quantity names an element, that atom can be of another element from one member to the next, as the one that binds comes first. Outside metals each face has its own zero, its vacuum level, so a change of binding energy between faces includes that of their potentials, and spectra wouldn't show it as it stands. Members can differ in their site and coverage, and their own records have the known errors."], "members": [{"member": "bare MgO(100)", "note": "3d5/2 of Sn in Sn(NMe2)4, bonded to 4 N, and to O of the surface; counted from free Sn(NMe2)4's Sn bonded to 4 N; its sort is unchecked against measurements", "r²SCAN": -0.5, "HSE06": -0.51, "PBEsol": -0.57}, {"member": "bare monoclinic ZrO₂(-111)", "note": "3d5/2 of Sn in Sn(NMe2)4, bonded to 4 N, and to 2 O of the surface; counted from free Sn(NMe2)4's Sn bonded to 4 N; its sort is unchecked against measurements", "r²SCAN": -0.56, "HSE06": -0.56, "PBEsol": -0.6}, {"member": "bare monoclinic HfO₂(-111)", "note": "3d5/2 of Sn in Sn(NMe2)4, bonded to 4 N, and to 2 O of the surface; counted from free Sn(NMe2)4's Sn bonded to 4 N; its sort is unchecked against measurements", "r²SCAN": -0.39, "HSE06": -0.38, "PBEsol": -0.44}], "agreement": {"margin": 0.1, "all methods": {"on_each_member's_sign": {"agree": 3, "disagree": 0}, "on_each_pair's_order": {"agree": 2, "disagree": 0, "too_close_to_tell": 1}}, "HSE06 against r²SCAN": {"on_each_member's_sign": {"agree": 3, "disagree": 0}, "on_each_pair's_order": {"agree": 2, "disagree": 0, "too_close_to_tell": 1}, "mean_difference": 0.0, "mean_absolute_difference_as_percent_of_the_mean_size": 1.4, "mean_absolute_difference_in_changes_between_members_as_percent_of_their_mean_size": 11.8}, "PBEsol against r²SCAN": {"on_each_member's_sign": {"agree": 3, "disagree": 0}, "on_each_pair's_order": {"agree": 2, "disagree": 0, "too_close_to_tell": 1}, "mean_difference": -0.0533, "mean_absolute_difference_as_percent_of_the_mean_size": 11.0, "mean_absolute_difference_in_changes_between_members_as_percent_of_their_mean_size": 17.6}}}, {"quantity": "N 1s binding energy from the clean face's vacuum level, in eV", "methods_and_checks": ["Plane-wave PAW DFT in VASP 6.6.1, as the difference of total energies with and without a core hole, corrected on a surface for the hole's periodic images. Each functional takes the same structure, which r²SCAN+rVV10 in our DFT code relaxed, mostly from a learned potential's proposal. Each element's binding energies are tied to one measured line, so the functionals' agreement on their size shows little, and it's their changes between members that test them. The runs have a frozen core, and on our test molecules r²SCAN's 2p shifts of Al, Si, P and S were on average 6 to 7% larger than all-electron PySCF's, by up to 0.6 eV, and some metals' were off by as large a share or more. A small shift whose initial- and final-state parts nearly cancel can be off by a larger one. A member with unlike atoms of an element gives the sort that its note names. Unless the quantity names an element, that atom can be of another element from one member to the next, as the one that binds comes first. Outside metals each face has its own zero, its vacuum level, so a change of binding energy between faces includes that of their potentials, and spectra wouldn't show it as it stands. Members can differ in their site and coverage, and their own records have the known errors."], "members": [{"member": "bare MgO(100)", "note": "1s of N in Sn(NMe2)4, bonded to 2 C and Sn, and to Mg of the surface; its sort is unchecked against measurements", "r²SCAN": 402.77, "HSE06": 402.82, "PBEsol": 402.9}, {"member": "bare monoclinic ZrO₂(-111)", "note": "1s of N in Sn(NMe2)4, bonded to 2 C and Sn, and to Zr of the surface; its sort is unchecked against measurements", "r²SCAN": 402.96, "HSE06": 403.05, "PBEsol": 403.15}, {"member": "bare monoclinic HfO₂(-111)", "note": "1s of N in Sn(NMe2)4, bonded to 2 C and Sn, and to Hf of the surface; its sort is unchecked against measurements", "r²SCAN": 403.16, "HSE06": 403.24, "PBEsol": 403.34}], "agreement": {"margin": 0.1, "all methods": {"on_each_member's_sign": {"agree": 3, "disagree": 0}, "on_each_pair's_order": {"agree": 3, "disagree": 0}}, "HSE06 against r²SCAN": {"on_each_member's_sign": {"agree": 3, "disagree": 0}, "on_each_pair's_order": {"agree": 3, "disagree": 0}, "mean_difference": 0.0733, "mean_absolute_difference_as_percent_of_the_mean_size": 0.0, "mean_absolute_difference_in_changes_between_members_as_percent_of_their_mean_size": 10.3}, "PBEsol against r²SCAN": {"on_each_member's_sign": {"agree": 3, "disagree": 0}, "on_each_pair's_order": {"agree": 3, "disagree": 0}, "mean_difference": 0.167, "mean_absolute_difference_as_percent_of_the_mean_size": 0.0, "mean_absolute_difference_in_changes_between_members_as_percent_of_their_mean_size": 15.4}}}, {"quantity": "shift from free Sn(NMe2)4's N bonded to 2 C and Sn, in eV", "methods_and_checks": ["Plane-wave PAW DFT in VASP 6.6.1, as the difference of total energies with and without a core hole, corrected on a surface for the hole's periodic images. Each functional takes the same structure, which r²SCAN+rVV10 in our DFT code relaxed, mostly from a learned potential's proposal. Each element's binding energies are tied to one measured line, so the functionals' agreement on their size shows little, and it's their changes between members that test them. The runs have a frozen core, and on our test molecules r²SCAN's 2p shifts of Al, Si, P and S were on average 6 to 7% larger than all-electron PySCF's, by up to 0.6 eV, and some metals' were off by as large a share or more. A small shift whose initial- and final-state parts nearly cancel can be off by a larger one. A member with unlike atoms of an element gives the sort that its note names. Unless the quantity names an element, that atom can be of another element from one member to the next, as the one that binds comes first. Outside metals each face has its own zero, its vacuum level, so a change of binding energy between faces includes that of their potentials, and spectra wouldn't show it as it stands. Members can differ in their site and coverage, and their own records have the known errors."], "members": [{"member": "bare MgO(100)", "note": "1s of N in Sn(NMe2)4, bonded to 2 C and Sn, and to Mg of the surface; counted from free Sn(NMe2)4's N bonded to 2 C and Sn; its sort is unchecked against measurements", "r²SCAN": -0.61, "HSE06": -0.62, "PBEsol": -0.65}, {"member": "bare monoclinic ZrO₂(-111)", "note": "1s of N in Sn(NMe2)4, bonded to 2 C and Sn, and to Zr of the surface; counted from free Sn(NMe2)4's N bonded to 2 C and Sn; its sort is unchecked against measurements", "r²SCAN": -0.41, "HSE06": -0.39, "PBEsol": -0.39}, {"member": "bare monoclinic HfO₂(-111)", "note": "1s of N in Sn(NMe2)4, bonded to 2 C and Sn, and to Hf of the surface; counted from free Sn(NMe2)4's N bonded to 2 C and Sn; its sort is unchecked against measurements", "r²SCAN": -0.22, "HSE06": -0.2, "PBEsol": -0.21}], "agreement": {"margin": 0.1, "all methods": {"on_each_member's_sign": {"agree": 3, "disagree": 0}, "on_each_pair's_order": {"agree": 3, "disagree": 0}}, "HSE06 against r²SCAN": {"on_each_member's_sign": {"agree": 3, "disagree": 0}, "on_each_pair's_order": {"agree": 3, "disagree": 0}, "mean_difference": 0.01, "mean_absolute_difference_as_percent_of_the_mean_size": 4.0, "mean_absolute_difference_in_changes_between_members_as_percent_of_their_mean_size": 7.7}, "PBEsol against r²SCAN": {"on_each_member's_sign": {"agree": 3, "disagree": 0}, "on_each_pair's_order": {"agree": 3, "disagree": 0}, "mean_difference": -0.00333, "mean_absolute_difference_as_percent_of_the_mean_size": 5.6, "mean_absolute_difference_in_changes_between_members_as_percent_of_their_mean_size": 15.4}}}, {"quantity": "C 1s binding energy from the clean face's vacuum level, in eV", "methods_and_checks": ["Plane-wave PAW DFT in VASP 6.6.1, as the difference of total energies with and without a core hole, corrected on a surface for the hole's periodic images. Each functional takes the same structure, which r²SCAN+rVV10 in our DFT code relaxed, mostly from a learned potential's proposal. Each element's binding energies are tied to one measured line, so the functionals' agreement on their size shows little, and it's their changes between members that test them. The runs have a frozen core, and on our test molecules r²SCAN's 2p shifts of Al, Si, P and S were on average 6 to 7% larger than all-electron PySCF's, by up to 0.6 eV, and some metals' were off by as large a share or more. A small shift whose initial- and final-state parts nearly cancel can be off by a larger one. A member with unlike atoms of an element gives the sort that its note names. Unless the quantity names an element, that atom can be of another element from one member to the next, as the one that binds comes first. Outside metals each face has its own zero, its vacuum level, so a change of binding energy between faces includes that of their potentials, and spectra wouldn't show it as it stands. Members can differ in their site and coverage, and their own records have the known errors."], "members": [{"member": "bare MgO(100)", "note": "1s of C in Sn(NMe2)4, bonded to 3 H and N; its sort is unchecked against measurements", "r²SCAN": 290.18, "HSE06": 290.2, "PBEsol": 290.14}, {"member": "bare monoclinic ZrO₂(-111)", "note": "1s of C in Sn(NMe2)4, bonded to 3 H and N; the mean of 7 at 290.09 and 1 at 290.69 in r²SCAN; its sort is unchecked against measurements", "r²SCAN": 290.17, "HSE06": 290.19, "PBEsol": 290.14}, {"member": "bare monoclinic HfO₂(-111)", "note": "1s of C in Sn(NMe2)4, bonded to 3 H and N; the mean of 7 at 290.17 and 1 at 290.86 in r²SCAN; its sort is unchecked against measurements", "r²SCAN": 290.26, "HSE06": 290.28, "PBEsol": 290.23}], "agreement": {"margin": 0.1, "all methods": {"on_each_member's_sign": {"agree": 3, "disagree": 0}, "on_each_pair's_order": {"agree": 0, "disagree": 0, "too_close_to_tell": 3}}, "HSE06 against r²SCAN": {"on_each_member's_sign": {"agree": 3, "disagree": 0}, "on_each_pair's_order": {"agree": 0, "disagree": 0, "too_close_to_tell": 3}, "mean_difference": 0.02, "mean_absolute_difference_as_percent_of_the_mean_size": 0.0, "mean_absolute_difference_in_changes_between_members_as_percent_of_their_mean_size": null}, "PBEsol against r²SCAN": {"on_each_member's_sign": {"agree": 3, "disagree": 0}, "on_each_pair's_order": {"agree": 0, "disagree": 0, "too_close_to_tell": 3}, "mean_difference": -0.0333, "mean_absolute_difference_as_percent_of_the_mean_size": 0.0, "mean_absolute_difference_in_changes_between_members_as_percent_of_their_mean_size": null}}}, {"quantity": "shift from free Sn(NMe2)4's C bonded to 3 H and N, in eV", "methods_and_checks": ["Plane-wave PAW DFT in VASP 6.6.1, as the difference of total energies with and without a core hole, corrected on a surface for the hole's periodic images. Each functional takes the same structure, which r²SCAN+rVV10 in our DFT code relaxed, mostly from a learned potential's proposal. Each element's binding energies are tied to one measured line, so the functionals' agreement on their size shows little, and it's their changes between members that test them. The runs have a frozen core, and on our test molecules r²SCAN's 2p shifts of Al, Si, P and S were on average 6 to 7% larger than all-electron PySCF's, by up to 0.6 eV, and some metals' were off by as large a share or more. A small shift whose initial- and final-state parts nearly cancel can be off by a larger one. A member with unlike atoms of an element gives the sort that its note names. Unless the quantity names an element, that atom can be of another element from one member to the next, as the one that binds comes first. Outside metals each face has its own zero, its vacuum level, so a change of binding energy between faces includes that of their potentials, and spectra wouldn't show it as it stands. Members can differ in their site and coverage, and their own records have the known errors."], "members": [{"member": "bare MgO(100)", "note": "1s of C in Sn(NMe2)4, bonded to 3 H and N; counted from free Sn(NMe2)4's C bonded to 3 H and N; its sort is unchecked against measurements", "r²SCAN": -0.78, "HSE06": -0.78, "PBEsol": -0.81}, {"member": "bare monoclinic ZrO₂(-111)", "note": "1s of C in Sn(NMe2)4, bonded to 3 H and N; the mean of 7 at -0.87 and 1 at -0.28 in r²SCAN; counted from free Sn(NMe2)4's C bonded to 3 H and N; its sort is unchecked against measurements", "r²SCAN": -0.8, "HSE06": -0.79, "PBEsol": -0.81}, {"member": "bare monoclinic HfO₂(-111)", "note": "1s of C in Sn(NMe2)4, bonded to 3 H and N; the mean of 7 at -0.79 and 1 at -0.11 in r²SCAN; counted from free Sn(NMe2)4's C bonded to 3 H and N; its sort is unchecked against measurements", "r²SCAN": -0.71, "HSE06": -0.7, "PBEsol": -0.72}], "agreement": {"margin": 0.1, "all methods": {"on_each_member's_sign": {"agree": 3, "disagree": 0}, "on_each_pair's_order": {"agree": 0, "disagree": 0, "too_close_to_tell": 3}}, "HSE06 against r²SCAN": {"on_each_member's_sign": {"agree": 3, "disagree": 0}, "on_each_pair's_order": {"agree": 0, "disagree": 0, "too_close_to_tell": 3}, "mean_difference": 0.00667, "mean_absolute_difference_as_percent_of_the_mean_size": 0.9, "mean_absolute_difference_in_changes_between_members_as_percent_of_their_mean_size": null}, "PBEsol against r²SCAN": {"on_each_member's_sign": {"agree": 3, "disagree": 0}, "on_each_pair's_order": {"agree": 0, "disagree": 0, "too_close_to_tell": 3}, "mean_difference": -0.0167, "mean_absolute_difference_as_percent_of_the_mean_size": 2.2, "mean_absolute_difference_in_changes_between_members_as_percent_of_their_mean_size": null}}}, {"quantity": "shift from the substrate's own line, of a surface atom that the species has changed, in eV", "methods_and_checks": ["Plane-wave PAW DFT in VASP 6.6.1, as the difference of total energies with and without a core hole, corrected on a surface for the hole's periodic images. Each functional takes the same structure, which r²SCAN+rVV10 in our DFT code relaxed, mostly from a learned potential's proposal. Each element's binding energies are tied to one measured line, so the functionals' agreement on their size shows little, and it's their changes between members that test them. The runs have a frozen core, and on our test molecules r²SCAN's 2p shifts of Al, Si, P and S were on average 6 to 7% larger than all-electron PySCF's, by up to 0.6 eV, and some metals' were off by as large a share or more. A small shift whose initial- and final-state parts nearly cancel can be off by a larger one. A member with unlike atoms of an element gives the sort that its note names. Unless the quantity names an element, that atom can be of another element from one member to the next, as the one that binds comes first. Outside metals each face has its own zero, its vacuum level, so a change of binding energy between faces includes that of their potentials, and spectra wouldn't show it as it stands. Members can differ in their site and coverage, and their own records have the known errors."], "members": [{"member": "bare MgO(100)", "note": "2p3/2 of surface Mg bonded to 5 O, and to N of the species; its sort is unchecked against measurements", "r²SCAN": 0.36, "HSE06": 0.42, "PBEsol": 0.33}, {"member": "bare monoclinic ZrO₂(-111)", "note": "3d5/2 of surface Zr bonded to 6 O, and to N of the species; its own record has a doubt; its sort is unchecked against measurements. Its energy was slow to settle, probably as electrons drifted into a level that the hole pulls down, so every functional's value may include some or all of that transfer.", "HSE06": -0.23, "PBEsol": -0.29}, {"member": "bare monoclinic HfO₂(-111)", "note": "4f7/2 of surface Hf bonded to 6 O, and to N of the species; its sort is unchecked against measurements", "r²SCAN": -0.22, "HSE06": -0.2, "PBEsol": -0.23}]}]}